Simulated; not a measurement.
{"formula": "ZnS", "space_group": "P6_3mc", "property": "vacancy", "of": {"defect": "Zn vacancy", "site": ["Zn", "2b", "1/3", "2/3", 0.1001], "charge": 0}, "method": {"name": "r²SCAN supercell, relaxed in a fixed cell", "program": "dft", "known_error": "In 25 pure metals the vacancy's energy was 0.3 eV from the measured one on average and up to 1.1 eV off, and five vacancies other than O's in compounds with a gap were 0.2 to 1.1 eV too low; no alloy or metallic compound was checked, and of magnetic compounds only two oxides, whose O vacancies were 0.3 and 0.9 eV too high."}, "notes": ["It is in a supercell of 140 atoms that repeats every 10.1 Å.", "In the compound the chemical potential of Zn is at most its element's, and wherever it is lower, the vacancy costs less by as much.", "Only the neutral defect was calculated, though in a crystal with a gap a charged one may cost less.", "An element's sites are numbered in the order in which the structure lists them.", "The remaining notes are on the crystal's structure and ground state.", "The gap in r²SCAN is typically 20 to 30% too narrow, by our tests."], "caution": "Some of these results are doubtful; see the notes after them.", "values": {"formation_energy_with_its_atom_put_in_its_element_eV": 4.66, "the_same_with_no_atom_moved_eV": 4.79, "element_as": "hcp Zn (space group P6_3/mmc)", "change_of_net_moment_muB": null}, "structure": {"cell": {"a": 3.811, "c": 31.137}, "sites": [["Zn", "2a", 0, 0, 0], ["Zn", "2a", 0, 0, 0.2002], ["Zn", "2b", "1/3", "2/3", 0.1001], ["Zn", "2b", "1/3", "2/3", 0.4001], ["Zn", "2b", "1/3", "2/3", 0.8001], ["S", "2a", 0, 0, 0.0749], ["S", "2a", 0, 0, 0.2751], ["S", "2b", "1/3", "2/3", 0.1752], ["S", "2b", "1/3", "2/3", 0.475], ["S", "2b", "1/3", "2/3", 0.8751]], "relaxed_in": "r²SCAN", "starting_structure": "a measured one from the Crystallography Open Database"}, "ground_state": {"method": "r²SCAN", "program": "dft", "energy_above_hull_meV_per_atom": 0, "magnetic_order": "none"}, "notes_on_the_results": {"notes": ["Of the sites that DFT relaxed, the cheapest is Zn3.", "Relaxing moves the nearest atoms: 4 S by 0.05 Å inwards on average.", "It has a moment of 1.50 μB. This cell's electrons don't divide between the spins in whole numbers, as a lone defect's would, so its moment is unsure. The crystal's gap in r²SCAN is 2.72 eV, and the vacancy leaves 2.0 empty states about 0.1 eV above the valence band.", "A learned potential (PET-OMat) gave DFT its first guesses, and found no other low minimum by pushing the atoms around this vacancy. Five further starting structures for DFT, on three of the sites, had a new bond between two of the vacancy's anions. Those gave no clearly lower form. Also relaxed: Zn2, 0.01 eV higher (its largest move is Zn's 0.08 Å); Zn5 from its first guess, 0.01 eV higher (its largest move is Zn's 0.08 Å); Zn4 from its first guess, 0.01 eV higher (its largest move is Zn's 0.08 Å); Zn1 from its first guess, 0.01 eV higher; Zn5 from a starting structure with bonded anions, 0.14 eV higher; Zn4 from a starting structure with bonded anions, 0.15 eV higher; Zn1 from a starting structure with bonded anions, 0.15 eV higher; Zn1 from a starting structure with bonded anions, 0.18 eV higher; Zn5 from a starting structure with bonded anions, 0.18 eV higher."]}, "run_times": {"this_property": ["Choice of a supercell: 1 s on 16 vCPUs (AMD EPYC).", "The learned potential PET-OMat, relaxations of a supercell with a vacancy (139 atoms, 5 defect positions): 56 s on 16 vCPUs (Intel Xeon).", "r²SCAN relaxation in a fixed cell, 16 runs (4 k-points): from 42 s (139 atoms, 4 steps) to 2.6 min (139 atoms, spin-polarised, 4 steps) on 16 vCPUs (AMD EPYC), summing to 22 min.", "r²SCAN single point, 31 runs: from 15 s (20 atoms, 63 k-points) to 3.8 min (139 atoms, 9 k-points, spin-polarised) on 16 vCPUs (AMD EPYC), summing to 53 min.", "r²SCAN single point (20 atoms, 28 k-points): 23 s on 4 vCPUs (AMD EPYC).", "Together these used 20 vCPU-hours.", "Its runs, timed or not, include those on the perfect crystal, but not any shared ones behind its element's energy."]}}